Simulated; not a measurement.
{"formula": "Cu3TiO4", "space_group": "P2/m", "property": "surface energy and band edges", "of": {"face": "(1 1 1)", "termination": "O, with O at 0.43 Å beneath it as cut"}, "method": {"name": "r²SCAN+U (U = 1.4 eV on Ti) on a slab", "program": "dft"}, "notes": ["The cut isn't flat, but goes round some atoms.", "The cut breaks 14.5 Cu–O (1.87 to 2.35 Å) and 4.8 Ti–O (1.93 to 1.95 Å) bonds per nm², for the two new faces together.", "With a U, the d or f electrons at a face may have several states, and no other was sought.", "The slab is bare and stoichiometric. A learned potential (PET-OMat) chose its cut and starting positions, from which r²SCAN+U relaxed it, with its middle held.", "The remaining notes are on the crystal's structure and ground state.", "r²SCAN binds monovalent Cu in oxides too weakly against divalent Cu and the metal, by about 0.1 eV for each Cu atom in our test against measurement. So it makes Cu₂O unstable against CuO and Cu, though the real one is stable.", "r²SCAN+U can choose the wrong magnetic order, or give one to a crystal that really has none."], "caution": "Some of these results are doubtful; see the notes after them.", "structure": {"cell": {"a": 5.469, "b": 2.961, "c": 5.986, "beta": 108.76}, "sites": [["Cu", "1a", 0, 0, 0], ["Cu", "1e", 0.5, 0.5, 0], ["Cu", "1f", 0, 0.5, 0.5], ["Ti", "1g", 0.5, 0, 0.5], ["O", "2m", 0.1144, 0, 0.3295], ["O", "2n", 0.449, 0.5, 0.69]], "relaxed_in": "r²SCAN+U (U = 1.4 eV on Ti)", "starting_structure": "a calculated one from the Alexandria database", "slab": {"atoms": 256, "thickness_A": 17.7, "surface_cell": {"a": 12.45, "b": 14.49, "gamma": 67.0}}}, "values": {"surface_energy_J_per_m2": null, "ionisation_energy_eV": null, "electron_affinity_eV": null}, "ground_state": {"method": "r²SCAN+U", "program": "dft", "energy_above_hull_meV_per_atom": 57, "magnetic_order": "antiferromagnetic"}, "notes_on_the_results": {"notes": ["Those differ slightly, which adds to the error of any difference between the runs, and can by itself fail a check.", "The slab, or the cell that it's set against, may not have kept the crystal's state of spins and orbitals, since the slab has under a quarter of that cell's gap. So its figures are unreliable, and none is given as a value.", "The remaining notes are on the crystal's structure and ground state.", "Another structure of this formula, one from the Materials Project in space group Pnnm, lies 21 meV per atom below the crystal.", "In its magnetic order, a distortion shifts atoms by up to 0.04 Å, which is averaged out in the structure that is given.", "The crystal has moments on Cu, which has no U, and in our tests on such compounds the gap in r²SCAN+U was typically a third of HSE06's."], "on_the_method": {"known_error": "None applies, since it gives no value."}}, "run_times": {"this_property": ["The learned potential PET-OMat, first guess at the structure, which DFT may not use (32 atoms): 10 s on 4 vCPUs (AMD EPYC).", "The learned potential PET-OMat, screening and relaxations of candidate slabs, 8 runs: from 9 s (at most 96 atoms) to 11 min (at most 172 atoms, 8 faces) on 16 vCPUs, summing to 28 min.", "r²SCAN+U single point, with its SCF unconverged (96 atoms, 16 k-points, spin-polarised, cell with vacuum): 37 min on 32 vCPUs (AMD EPYC).", "r²SCAN+U single point, out of memory (96 atoms, 16 k-points, spin-polarised, cell with vacuum): 20 s on 32 vCPUs (AMD EPYC).", "r²SCAN+U single point (96 atoms, 16 k-points, spin-polarised, cell with vacuum): 43 min on 32 vCPUs (AMD EPYC).", "r²SCAN+U single point, 11 runs (spin-polarised): from 62 s (32 atoms, 112 k-points) to 41 min (192 atoms, 9 k-points, cell with vacuum) on 16 vCPUs (AMD EPYC), summing to 1.8 h.", "r²SCAN+U single point, 2 runs (spin-polarised, cell with vacuum): 15 min (256 atoms, 20 k-points) and 52 min (192 atoms, 30 k-points) on 32 vCPUs.", "r²SCAN+U relaxation in a fixed cell, 3 runs (160 atoms, spin-polarised, cell with vacuum): from 6.8 min (4 k-points, 9 steps) to 10 min (9 k-points, 6 steps) on 16 vCPUs (AMD EPYC), summing to 24 min.", "r²SCAN+U relaxation in a fixed cell, 2 runs (256 atoms, spin-polarised, cell with vacuum): 7.0 min (4 k-points, 7 steps) and 16 min (9 k-points, 5 steps) on 32 vCPUs (AMD EPYC).", "r²SCAN+U single point with band energies, 3 runs (spin-polarised): from 18 s (32 atoms, 24 k-points, bands at 1 k-point) to 25 min (256 atoms, 9 k-points, bands at 14 k-points, cell with vacuum) on 16 vCPUs (AMD EPYC), summing to 25 min.", "r²SCAN+U single point with band energies (256 atoms, 20 k-points, bands at 14 k-points, spin-polarised, cell with vacuum): 23 min on 32 vCPUs (AMD EPYC).", "HSE06 single point with band energies (32 atoms, 24 k-points, bands at 2 k-points, spin-polarised): 1.7 min on 32 vCPUs (Intel Xeon).", "Together these used 155 vCPU-hours.", "These runs were for 4 cuts of its faces together."]}}